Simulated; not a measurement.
{"formula": "Hf2Rh3Sn2", "space_group": "R3m", "property": "electric field gradients and quadrupole couplings", "method": {"name": "r²SCAN", "program": "dft", "known_error": "In our tests on 74 crystals, none a known magnet or with a U, 83 quadrupole couplings lay typically 10% from the measured ones, but small ones can be far off, and in four salts with nearly degenerate d orbitals Fe's Mössbauer splittings were mostly 1.6 to 3 times too large."}, "notes": ["The gradients are for atoms at rest. Vzz is the tensor's principal value of largest size. A coupling is the size of eQVzz/h, for the isotope's tabulated quadrupole moment Q (Stone, IAEA, INDC(NDS)-0833, 2021). A site's number counts its element's sites in the structure's order.", "Spin–orbit coupling is left out, which can move the gradients at and beside Hf and Sn. In our tests it moved some heavy elements' by next to nothing, and Bi's in Bi₂Se₃ by over half.", "The gradients are those of the magnetic state, whose order, uneven filling of the orbitals or slight distortion can give a site a gradient or an asymmetry that the structure's symmetry forbids. Where it makes a site's atoms differ, the largest is given. An NQR line leaves out the hyperfine field of that order, which would split it.", "The remaining notes are on the crystal's structure and ground state.", "The magnetic orders were compared without spin–orbit coupling, which is strong on Rh, and can change which is lowest.", "r²SCAN can give a metal moments that are too large, or that the real one lacks, and can choose the wrong order."], "structure": {"cell": {"a": 4.506, "c": 21.994}, "sites": [["Hf", "3a", 0, 0, 0], ["Hf", "3a", 0, 0, 0.4932], ["Rh", "3a", 0, 0, 0.1234], ["Rh", "3a", 0, 0, 0.6202], ["Rh", "3a", 0, 0, 0.8726], ["Sn", "3a", 0, 0, 0.2511], ["Sn", "3a", 0, 0, 0.7438]], "relaxed_in": "r²SCAN", "starting_structure": "a guess, made by putting other elements into another crystal's structure, and relaxing or resizing it with learned potentials"}, "values": {"sites": {"Hf1": {"Vzz_1e21_V_per_m2": -23.0, "asymmetry": 0.0, "Vzz_axis": "along c (towards a neighbouring Rh)", "isotope": "177Hf", "quadrupole_coupling_size_MHz": 1877, "highest_NQR_line_MHz": 402}, "Hf2": {"Vzz_1e21_V_per_m2": 20.4, "asymmetry": 0.0, "Vzz_axis": "along c (towards a neighbouring Rh)", "isotope": "177Hf", "quadrupole_coupling_size_MHz": 1663, "highest_NQR_line_MHz": 356}, "Rh1": {"Vzz_1e21_V_per_m2": 2.5, "asymmetry": 0.0}, "Rh2": {"Vzz_1e21_V_per_m2": -1.26, "asymmetry": 0.0}, "Rh3": {"Vzz_1e21_V_per_m2": -0.31, "asymmetry": 0.0}, "Sn1": {"Vzz_1e21_V_per_m2": 5.83, "asymmetry": 0.0}, "Sn2": {"Vzz_1e21_V_per_m2": -3.08, "asymmetry": 0.0}}}, "ground_state": {"method": "r²SCAN", "program": "dft", "energy_above_hull_meV_per_atom": 0, "magnetic_order": "ferromagnetic"}, "notes_on_the_results": {"notes": ["At Rh1, Rh2, Rh3, Sn1 and Sn2, a coarser mesh of k-points may change the gradient by up to a quarter, or by 0.04 × 10²¹ V/m² where it is small."]}, "run_times": {"this_property": ["r²SCAN single point with electric field gradients, 2 runs (7 atoms, spin-polarised): 53 s (1,372 k-points) and 1.9 min (2,916 k-points) on 16 vCPUs (AMD EPYC)."]}}